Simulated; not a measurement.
{"formula": "SrHI3O9", "space_group": "P2_1/c", "property": "relaxed structure and ground state", "method": {"name": "PBE", "program": "dft", "in_general": "The crystal is relaxed with density functional theory in a plane-wave PAW code, using PBE, a GGA functional, with spin. DFT starts from a learned potential's guess (PET-MAD or PET-OMat) where that lies near the starting structure, and from the starting structure too where the guess goes far. A few collinear magnetic orders are tried wherever a moment survives, and the relaxation keeps the starting symmetry unless such an order lowers it. All this is at 0 K, for perfectly ordered crystals, without zero-point energy, spin–orbit coupling, a Hubbard U or long-range dispersion forces."}, "structure": {"cell": {"a": 7.222, "b": 16.572, "c": 7.536, "beta": 92.29}, "sites": [["Sr", "4e", 0.231, 0.0467, 0.3664], ["H", "4e", 0.063, 0.6307, 0.8299], ["I", "4e", 0.1462, 0.2321, 0.0284], ["I", "4e", 0.2703, 0.5225, 0.3726], ["I", "4e", 0.3863, 0.6839, 0.8809], ["O", "4e", 0.1207, 0.5115, 0.1715], ["O", "4e", 0.1288, 0.1861, 0.2518], ["O", "4e", 0.1425, 0.1628, 0.6074], ["O", "4e", 0.1776, 0.0551, 0.0166], ["O", "4e", 0.1862, 0.6099, 0.7892], ["O", "4e", 0.2275, 0.7481, 0.4876], ["O", "4e", 0.4018, 0.2232, 0.0069], ["O", "4e", 0.458, 0.6151, 0.0586], ["O", "4e", 0.4835, 0.0257, 0.8009]], "relaxed_in": "PBE", "starting_structure": "a calculated one from the Open Quantum Materials Database", "before_relaxation": {"space_group": "P2_1/c", "cell": {"a": 6.987, "b": 15.782, "c": 7.273, "beta": 93.35}, "sites": [["Sr", "4e", 0.2431, 0.0421, 0.3818], ["H", "4e", 0.044, 0.6308, 0.8079], ["I", "4e", 0.1469, 0.2299, 0.0326], ["I", "4e", 0.2676, 0.5269, 0.3857], ["I", "4e", 0.3812, 0.6879, 0.8569], ["O", "4e", 0.1152, 0.5178, 0.1747], ["O", "4e", 0.1366, 0.1853, 0.27], ["O", "4e", 0.1562, 0.1611, 0.6247], ["O", "4e", 0.1704, 0.0576, 0.0233], ["O", "4e", 0.1725, 0.6124, 0.7589], ["O", "4e", 0.215, 0.7399, 0.4627], ["O", "4e", 0.4126, 0.218, 0.0163], ["O", "4e", 0.4408, 0.6156, 0.046], ["O", "4e", 0.4823, 0.0265, 0.8063]]}}, "values": {"volume_Å3_per_atom": 16.09, "density_g_per_cm3": 4.52, "formation_energy_eV_per_atom": -0.839, "band_gap_eV": 3.18, "least_direct_gap_eV": 3.18, "magnetic_order": "none"}, "notes_on_the_results": {"notes": ["Relaxed SrHI₃O₉: space group P2_1/c, 56 atoms in the primitive cell, 16.09 Å³ per atom, 4.52 g/cm³", "Neighbours: Sr has 8 O at 2.56 to 2.74 Å [1 more O at 3.43 Å]. H has 1 O at 1.01 Å, and faces 1 O at 1.66 Å (O–H···O 178°). I1 has 4 O (1 at 1.84, 2 at 1.86 and 1 at 2.49 Å) [IO₃ trigonal pyramid]. I2 has 3 O at 1.83 Å [IO₃ trigonal pyramid]. I3 has 4 O (2 at 1.82, 1 at 2.00 and 1 at 2.31 Å). O1 has 1 I at 1.83 Å and 2 Sr at 2.61 and 2.65 Å. O2 has 2 I at 1.86 and 2.49 Å and 1 Sr at 2.56 Å. O3 has 1 H at 1.66 Å on another atom, 1 I at 1.84 Å and 1 Sr at 2.74 Å. O4, O8 and O9 have 1 I at 1.82 to 1.83 Å and 1 Sr at 2.56 to 2.74 Å. O5 has 1 H at 1.01 Å, 1 I at 2.00 Å and 1 Sr at 2.68 Å. O6 has 1 I at 1.82 Å. O7 has 2 I at 1.86 and 2.31 Å (124° apart).", "Formation energy: −0.839 eV per atom, from fcc Sr (space group Fm-3m), H₂ molecules, solid I₂ (space group Cmce) and O₂ molecules.", "Magnetism: no moments survive from a start with parallel spins.", "Band gap (PBE): 3.18 eV, direct, at the zone-boundary point k = (0.5, 0, 0). Here k is in the reciprocal axes of the conventional cell."]}, "run_times": {"this_calculation": ["The learned potential PET-MAD, first guess at the structure, which DFT may not use (56 atoms): 27 s on 4 vCPUs (AMD EPYC).", "PBE single point, 2 runs (56 atoms): 19 s (48 k-points) and 53 s (12 k-points, spin-polarised) on 16 vCPUs (AMD EPYC).", "PBE relaxation (56 atoms, 12 k-points, 10 steps): 59 s on 16 vCPUs (Intel Xeon).", "PBE single point with band energies, 3 runs (56 atoms, 12 k-points): from 32 s (bands at 44 k-points) to 62 s (bands at 43 k-points) on 16 vCPUs, summing to 2.3 min.", "Together these used 74 vCPU-minutes."]}}